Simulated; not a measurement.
{"formula": "Ba3Mg7In2", "space_group": "P2/m", "property": "plasma frequency and Fermi velocity", "method": {"name": "r²SCAN", "program": "The DFT code and BoltzTraP2 26.3.1", "known_error": "In our tests on 28 metals, its plasma frequencies missed the measured ones by 13% in the median and were mostly too high, most of all in the magnets Fe and FeSn, at 1.7 and 2.6 times the measured."}, "notes": ["BoltzTraP2 interpolated the bands from 1106 irreducible k-points. The sums over the Fermi surface are at 300 K, without spin–orbit coupling. The plasma frequency is Drude's, unscreened. All electrons are taken to have one mean free path λ, which isn't calculated. Correlations that make electrons heavier are left out."], "values": {"plasma_frequency_eV": 3.12, "rms_fermi_velocity_1e5_m_per_s": 4.45, "resistivity_times_mean_free_path_1e-16_ohm_m2": 24.2, "lowest_plasma_frequency_eV": 2.22, "highest_plasma_frequency_eV": 3.49, "resistivity_times_mean_free_path_along_best_axis_1e-16_ohm_m2": 18.4, "resistivity_times_mean_free_path_along_worst_axis_1e-16_ohm_m2": 41.7}, "structure": {"cell": {"a": 6.426, "b": 4.9, "c": 12.785, "beta": 100.09}, "sites": [["Ba", "1a", 0, 0, 0], ["Ba", "2m", 0.1586, 0, 0.378], ["Mg", "1e", 0.5, 0.5, 0], ["Mg", "2m", 0.4381, 0, 0.7979], ["Mg", "2n", 0.1609, 0.5, 0.8003], ["Mg", "2n", 0.3823, 0.5, 0.6069], ["In", "2n", 0.3002, 0.5, 0.188]], "relaxed_in": "r²SCAN", "starting_structure": "a calculated one from the Alexandria database"}, "ground_state": {"method": "r²SCAN", "program": "dft", "energy_above_hull_meV_per_atom": 84, "magnetic_order": "none"}, "notes_on_the_results": {"notes": ["The plasma frequency is 3.49 eV along a, 3.46 along b and 2.22 normal to the ab plane, with a root mean square of 3.12. On their own k-mesh, these sums have 0.62 states per eV and atom at the Fermi level.", "The resistivity times λ is 18.4 × 10⁻¹⁶ Ω m² along b, 21.8 along a and 41.7 normal to the ab plane, with a harmonic mean of 24.2."]}, "run_times": {"this_property": ["r²SCAN single point with band energies, 7 runs (12 atoms, 126 k-points): from 11 s (bands at 57 k-points) to 48 s (bands at 1,106 k-points) on 16 vCPUs (AMD EPYC), summing to 2.7 min.", "BoltzTraP2, band interpolation and Boltzmann transport, 4 runs (12 atoms, 9 bands): from 3 s (57 irreducible k-points) to 7 s (1,106 irreducible k-points) on 4 vCPUs (Intel Xeon), summing to 17 s.", "Together these used 44 vCPU-minutes."]}}